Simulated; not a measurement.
{"formula": "Na2NiPuO6", "space_group": "P2_1/c", "property": "Bader charges", "method": {"name": "r²SCAN+U (U = 2.4 eV on Ni and 1 eV on Pu), with Bader's analysis of the density", "program": "our DFT code", "known_error": "In our tests on over 100 crystals, our DFT code's and VASP's mean charges of an element differed by 0.01 e in the median, and by about 0.3 e at most, in perchlorates, where our DFT code's match a calculation with all the electrons."}, "notes": ["Sites are numbered by element in the order of the structure's list, and are given only where an element's atoms differ by 0.05 e or more.", "A Bader charge is not an oxidation state: in a salt it's usually smaller, and in an alloy it also counts how the atoms share the space.", "Our own script averages the atoms' charges, and gives any maximum of the density on a bond between two like atoms of a non-metal or metalloid to those atoms.", "The values leave out spin–orbit coupling.", "The remaining notes are on the crystal's structure and ground state.", "In our tests on oxides, the gap in r²SCAN with a U missed measured ones by 0.5 eV on average, and was about as often too wide as too narrow.", "r²SCAN+U can choose the wrong magnetic order, or give one to a crystal that really has none."], "caution": "The crystal's structure or ground state is in some doubt; see the notes after the results.", "values": {"mean_charges_e": {"Na": 0.89, "Ni": 1.51, "Pu": 2.72, "O": -1.0}, "charges_of_unlike_sites_e": {"O1": -1.03, "O2": -0.97, "O3": -1.01}, "mean_basin_volumes_Å3": {"Na": 7.9, "Ni": 7.6, "Pu": 12.9, "O": 13.0}}, "structure": {"cell": {"a": 5.493, "b": 5.463, "c": 9.414, "beta": 125.81}, "sites": [["Na", "4e", 0.2417, 0.0329, 0.7456], ["Ni", "2a", 0, 0, 0], ["Pu", "2d", 0.5, 0, 0.5], ["O", "4e", 0.1596, 0.2214, 0.4583], ["O", "4e", 0.2567, 0.7221, 0.4563], ["O", "4e", 0.3205, 0.0237, 0.241]], "relaxed_in": "r²SCAN+U (U = 2.4 eV on Ni and 1 eV on Pu)", "starting_structure": "a calculated one from the Alexandria database"}, "ground_state": {"method": "r²SCAN+U", "program": "our DFT code", "energy_above_hull_meV_per_atom": 104, "magnetic_order": "ferromagnetic"}, "notes_on_the_results": {"notes": ["The remaining notes are on the crystal's structure and ground state.", "The ground state's moments on plutonium are the spins alone, without the orbital moments that spin–orbit coupling brings. The real moments on plutonium, and their order, may be quite different, or they may vanish."]}, "run_times": {"this_property": ["Our DFT code, r²SCAN+U single point with Bader charges (20 atoms, 200 k-points, spin-polarised): 47 s on 16 vCPUs (AMD EPYC)."]}}